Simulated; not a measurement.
{"formula": "BaMgS2", "space_group": "Pmmn", "property": "lattice thermal conductivity", "of": {"temperature_K": 600}, "method": {"name": "the phonons' Boltzmann equation with three-phonon, four-phonon and isotope scattering, and wave-like tunnelling between branches, on forces from r²SCAN+rVV10", "program": "The DFT code, phono3py 4.13 and FourPhonon 1.3, with our own scripts for the force constants", "known_error": "In our test of r²SCAN near 300 K on 7 crystals with such strongly damped phonons, it was typically a factor of 1.4 from the measured value, and mostly too low."}, "notes": ["The crystal is taken as perfectly ordered, and any mixing of its elements on one kind of site, as in a solid solution, would usually lower the conductivity, and greatly if their masses differ widely.", "The conductivity is a mean over directions, for the perfect lattice as it is at 0 K, whether or not that survives to this temperature.", "The force constants were fitted to the forces in 140 randomly displaced supercells, with Born charges found by perturbation theory with r²SCAN.", "The strongest bonds set the cubic forces' share, which says little of a loosely held atom.", "The carriers' medians are weighted by the heat that each mode carries, and that of the free path needn't be the product of the other two. These medians follow whichever modes still carry the heat, so more scattering can raise them.", "Branches are counted from the lowest at each wavevector.", "The phonons' mesh has 1,365 wavevectors, and a listed mode's share of the heat is that of all its equivalent wavevectors together. The modes nearest Γ also stand for the longer waves that the mesh misses, so their shares, and those of the lowest frequencies, depend on the mesh.", "Tunnelling between branches is in the conductivity, and is left out of the shares of the heat and of the medians.", "An element's sites are numbered in the order in which the structure lists them.", "Wavevectors q are in the reciprocal axes of the conventional cell.", "The remaining notes are on the crystal's structure and ground state.", "The gap in r²SCAN+rVV10 is typically 20 to 30% too narrow, by our tests."], "caution": "Some of these results are doubtful; see the notes after them.", "values": {"conductivity_W_per_m_K": 1.9, "conductivity_by_axis_W_per_m_K": {"a": 1.6, "b": 2.6, "c": 1.4}, "isotopically_pure_conductivity_W_per_m_K": 1.9, "conductivity_in_100_nm_grains_W_per_m_K": 1.4, "conductivity_by_axis_within_one_100_nm_grain_W_per_m_K": {"a": 1.4, "b": 2.1, "c": 0.86}, "frequency_below_which_heat_is_carried_in_100_nm_grains_cm-1": {"50%": 74, "90%": 271}, "percent_of_heat_by_the_lowest_three_branches_in_100_nm_grains": 46, "lattice_thermal_diffusivity_mm2_per_s": 1.2, "isochoric_heat_capacity_MJ_per_m3_K": 1.61, "heat_carriers": {"median_free_path_nm": 10, "median_speed_km_per_s": 2.5, "median_lifetime_ps": 4.0, "percent_of_heat_capacity_that_carries_half_the_heat": 1.2}, "frequency_below_which_heat_is_carried_cm-1": {"50%": 49, "90%": 245}, "percent_of_heat_by_frequency_cm-1": {"0 to 50": 50, "50 to 100": 19, "100 to 150": 7, "150 to 200": 8, "200 to 250": 7, "250 to 300": 5, "over 300": 4}, "percent_of_heat_by_branch": {"1": 25, "2": 19, "3": 15, "4": 3, "5": 5, "6": 2, "7 to 24": 30}, "modes_that_carry_the_most_heat": [{"branch": 2, "at": "q = (0, 0, 1/7)", "equivalent_wavevectors": 2, "frequency_cm-1": 14, "speed_km_per_s": 2.7, "lifetime_ps": 260, "percent_of_heat": 6.4}, {"branch": 1, "at": "q = (0, 1/13, 0)", "equivalent_wavevectors": 2, "frequency_cm-1": 14, "speed_km_per_s": 2.8, "lifetime_ps": 240, "percent_of_heat": 6.3}, {"branch": 3, "at": "q = (0, 1/13, 1/7)", "equivalent_wavevectors": 4, "frequency_cm-1": 36, "speed_km_per_s": 4.6, "lifetime_ps": 20, "percent_of_heat": 2.4}, {"branch": 3, "at": "q = (1/15, 0, 0)", "equivalent_wavevectors": 2, "frequency_cm-1": 23, "speed_km_per_s": 4.3, "lifetime_ps": 31, "percent_of_heat": 2.0}, {"branch": 1, "at": "q = (1/15, 1/13, 0)", "equivalent_wavevectors": 4, "frequency_cm-1": 18, "speed_km_per_s": 2.5, "lifetime_ps": 46, "percent_of_heat": 1.8}, {"branch": 3, "at": "q = (1/15, 0, 1/7)", "equivalent_wavevectors": 4, "frequency_cm-1": 33, "speed_km_per_s": 4.5, "lifetime_ps": 14, "percent_of_heat": 1.7}, {"branch": 3, "at": "q = (0, 0, 1/7)", "equivalent_wavevectors": 2, "frequency_cm-1": 27, "speed_km_per_s": 5.3, "lifetime_ps": 17, "percent_of_heat": 1.6}, {"branch": 1, "at": "q = (1/15, 1/13, 1/7)", "equivalent_wavevectors": 8, "frequency_cm-1": 22, "speed_km_per_s": 2.4, "lifetime_ps": 24, "percent_of_heat": 1.5}], "heat_capacity_weighted_anharmonic_linewidth_percent_of_frequency": 5.5, "cubic_forces_at_classical_thermal_displacements_percent_of_harmonic": 27, "four_phonon_percent_of_heat_carrying_phonons_scattering": 14, "tunnelling_percent_of_conductivity": 12}, "structure": {"origin_choice": 2, "cell": {"a": 4.22, "b": 5.037, "c": 9.474}, "sites": [["Ba", "2a", 0.25, 0.25, 0.1738], ["Mg", "2a", 0.25, 0.25, 0.5869], ["S", "2a", 0.25, 0.25, 0.8474], ["S", "2b", 0.25, 0.75, 0.5609]], "relaxed_in": "r²SCAN+rVV10", "starting_structure": "a calculated one from the Open Quantum Materials Database"}, "ground_state": {"method": "r²SCAN+rVV10", "program": "dft", "energy_above_hull_meV_per_atom": 18, "magnetic_order": "none"}, "notes_on_the_results": {"notes": ["The conductivity would be 16% higher without four-phonon scattering, and 1% lower in the relaxation-time approximation.", "Our own correction for the longest sound waves, which phono3py's mesh samples poorly, gives 11% of the conductivity.", "The grains' walls are taken to scatter every phonon. The conductivity in grains includes 0.23 W/(m K) of tunnelling, which was calculated again with the walls' scattering added to the modes' widths. The values by axis within one grain include tunnelling.", "Tunnelling isn't calculated again for the mean values without four-phonon scattering and with one isotope of each element, but is held at 0.23 W/(m K).", "By the fitted force constants, the lowest optical mode at Γ is 58 cm⁻¹, moving the atoms mostly along a, with 86% of its kinetic energy on Ba and 14% on S (14% on S1); and the lowest mode of the waves that double the cell, at q = (0, 0, 1/2), is 30 cm⁻¹, moving the atoms mostly along a, with 57% of its kinetic energy on Ba, 29% on S (19% on S2 and 11% on S1) and 13% on Mg. Under 40 cm⁻¹ the fit can be off by tens of cm⁻¹, and can hide a weak instability. A mode can be low because its atoms are heavy, so these shares needn't show which atom is held most loosely.", "At 600 K its phonons are strongly damped. Heat then also shifts their frequencies, which is left out, and can change the value by a third or more.", "A separate calculation of its harmonic spectrum, by frozen waves, found no imaginary mode at its own wavevectors."]}, "run_times": {"this_property": ["Drawing of randomly displaced supercells: 2 s on 4 vCPUs (AMD EPYC).", "r²SCAN+rVV10 single point, 116 runs: from 6 s (32 atoms, 12 k-points) to 19 s (40 atoms, 3×3×3 k-mesh) on 16 vCPUs (AMD EPYC), summing to 16 min.", "r²SCAN+rVV10 single point, 28 runs (24 atoms, 12 k-points): 13 to 15 s each on 4 vCPUs (AMD EPYC), summing to 6.5 min.", "r²SCAN DFPT permittivity and Born charges with their ground state (8 atoms, 80 k-points, further k-points of its own for the field's response): 13 s on 16 vCPUs (AMD EPYC).", "phono3py and FourPhonon, phonon Boltzmann transport with three-phonon scattering and randomly sampled four-phonon processes, after a fit of force constants to given forces (8 atoms, 1,365 three-phonon q-points): 5.4 min on 16 vCPUs (AMD EPYC).", "Together these used 6.3 vCPU-hours."]}}